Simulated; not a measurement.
{"formula": "Ti6Be23", "space_group": "Fm-3m", "property": "orbital make-up of the electronic states", "method": {"name": "r²SCAN, with Löwdin's projections of the states", "program": "our DFT code", "known_error": "In our tests on 61 crystals, our DFT code and VASP agreed within 0.05 eV on a centre and 1 point on a share nine times in ten, but another choice of orbitals often changes a share by 10 to 60% of itself, and typically moves a centre by 0.1 eV, or by 0.3 for an early metal's d and 0.7 for a metal's p."}, "notes": ["Our DFT code projects the states on free atoms' orbitals, made orthogonal by Löwdin's method, and our own script averages over energy, so counts and shares are approximate.", "A shell's centre is the mean energy of the middle 80% of its filled states, over all its element's atoms, and its marks are the means around their 10% and 90% points. Its count includes its share of the bonds, so a formally empty shell has one too.", "Energies are from the Fermi level, and states are counted down to −17 eV. A shell may have gaps between its marks, so its centre is a mean and needn't be a level. Weight in a distant band can pull a mark far out, and the centre too.", "Densities of states are of both spins, and are converged to about 5%, except beside narrow peaks and in dips. Those at the Fermi level are averaged over about 0.1 eV, so beside a steep edge they take in its tail.", "The rest of the states lies in shells that aren't named, such as most elements' outer s, or in no orbital, as between the atoms. Most metals' empty p shells aren't projected on, so their neighbours' counts and shares take in part of that weight."], "caution": "The crystal's structure or ground state is in some doubt; see the notes after the results.", "structure": {"cell": {"a": 10.421}, "sites": [["Ti", "24e", 0.3036, 0, 0], ["Be", "4a", 0, 0, 0], ["Be", "24d", 0, 0.25, 0.25], ["Be", "32f", 0.124, 0.124, 0.124], ["Be", "32f", 0.3251, 0.3251, 0.3251]], "relaxed_in": "r²SCAN", "starting_structure": "a calculated one from the Alexandria database"}, "values": {"filled_shells": {"Ti 3d": {"electrons_per_atom": 2.8, "centre_eV": -1.48, "lower_mark_eV": -3.9, "upper_mark_eV": -0.2}}, "states_at_the_fermi_level_per_eV_per_atom": 0.29, "mean_states_per_eV_per_atom_in_ranges_from_the_fermi_level": {"−1.5 to 0 eV": 0.38, "−0.3 to 0 eV": 0.4, "0 to 0.3 eV": 0.21, "0 to 1.5 eV": 0.37}, "shares_at_the_fermi_level_percent": {"Ti 3d": 64, "the rest": 36}, "states_at_the_fermi_level_per_eV_per_atom_of_its_element": {"Ti 3d": 0.9}}, "ground_state": {"method": "r²SCAN", "program": "our DFT code", "energy_above_hull_meV_per_atom": 7, "magnetic_order": "ferromagnetic"}, "notes_on_the_results": {"notes": ["Within 1.5 eV of the Fermi level the density of states, per eV and atom and averaged over about 0.1 eV, is highest (0.59) at +0.45 eV. Within 1.5 eV of the Fermi level it is lowest (0.21) at +0.15 eV.", "The remaining notes are on the crystal's structure and ground state.", "DFT often gives a metal weak moments that the real one lacks, so this one's may not be real."]}, "run_times": {"this_property": ["Our DFT code, r²SCAN single point with density of states (29 atoms, 6×6×6 k-mesh, 11×11×11 k-mesh for the density of states, spin-polarised): 32 s on 16 vCPUs (Intel Xeon)."]}}